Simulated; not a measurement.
{"formula": "Hf3TiO8", "space_group": "P-1", "property": "lattice thermal conductivity", "of": {"temperature_K": 300}, "method": {"name": "the phonons' Boltzmann equation with three-phonon, four-phonon and isotope scattering, and wave-like tunnelling between branches, on forces from r²SCAN", "program": "The DFT code, phono3py 4.13 and FourPhonon 1.3, with our own scripts for the force constants", "known_error": "In our test of r²SCAN near 300 K on 44 crystals that are bonded in three dimensions, it lay typically 13% above single crystals' measured values and 50% above polycrystals', and one in ten was off by a factor of 2."}, "notes": ["The conductivity is the ordered model's. Scattering by disorder is left out, so the disordered alloy's may be several times lower, above all where it mixes unlike masses.", "The conductivity is a mean over directions, for the perfect lattice as it is at 0 K, whether or not that survives to this temperature.", "The force constants were fitted to the forces in 142 randomly displaced supercells, with Born charges found by perturbation theory with r²SCAN.", "The strongest bonds set the cubic forces' share, which says little of a loosely held atom.", "The carriers' medians are weighted by the heat that each mode carries, and that of the free path needn't be the product of the other two. These medians follow whichever modes still carry the heat, so more scattering can raise them.", "Branches are counted from the lowest at each wavevector.", "The phonons' mesh has 315 wavevectors, and a listed mode's share of the heat is that of all its equivalent wavevectors together. The modes nearest Γ also stand for the longer waves that the mesh misses, so their shares, and those of the lowest frequencies, depend on the mesh.", "Tunnelling between branches is in the conductivity, and is left out of the shares of the heat and of the medians. Tunnelling isn't calculated again for any figure in grains, with one isotope or without four-phonon scattering.", "The grains' walls are taken to scatter every phonon.", "Wavevectors q are in the reciprocal axes of the conventional cell.", "The values leave out spin–orbit coupling.", "The remaining notes are on the crystal's structure and ground state.", "In a wide-gap oxide of Ti, V, Nb, Ta, Mo or W, the gap in r²SCAN is typically 0 to 15% below the measured edge of absorption, by our tests."], "structure": {"cell": {"a": 5.044, "b": 5.26, "c": 10.203, "alpha": 90.66, "beta": 90.83, "gamma": 99.17}, "sites": [["Hf", "2i", 0.2154, 0.2859, 0.4804], ["Hf", "2i", 0.2183, 0.2916, 0.9786], ["Hf", "2i", 0.2201, 0.794, 0.7704], ["Ti", "2i", 0.2484, 0.7938, 0.2731], ["O", "2i", 0.0391, 0.0346, 0.6243], ["O", "2i", 0.0505, 0.0217, 0.1219], ["O", "2i", 0.0613, 0.533, 0.6248], ["O", "2i", 0.0633, 0.5293, 0.1342], ["O", "2i", 0.4273, 0.6471, 0.407], ["O", "2i", 0.426, 0.6567, 0.9168], ["O", "2i", 0.4337, 0.137, 0.3383], ["O", "2i", 0.4449, 0.16, 0.8323]], "relaxed_in": "r²SCAN", "starting_structure": "an ordered model of a disordered alloy, made by putting other elements into a structure from the Materials Project or the Crystallography Open Database and relaxing it with the learned potential PET-OMat"}, "values": {"conductivity_W_per_m_K": 4.6, "conductivity_by_axis_W_per_m_K": {"a": 4.5, "b": 4.5, "c": 4.8}, "principal_conductivities_W_per_m_K": [4.2, 4.5, 5.1], "isotopically_pure_conductivity_W_per_m_K": 4.6, "conductivity_in_100_nm_grains_W_per_m_K": 3.6, "lattice_thermal_diffusivity_mm2_per_s": 1.6, "isochoric_heat_capacity_MJ_per_m3_K": 2.79, "heat_carriers": {"median_free_path_nm": 23, "median_speed_km_per_s": 2.9, "median_lifetime_ps": 7.1, "percent_of_heat_capacity_that_carries_half_the_heat": 0.9}, "frequency_below_which_heat_is_carried_cm-1": {"50%": 66, "90%": 293}, "percent_of_heat_by_frequency_cm-1": {"0 to 50": 34, "50 to 100": 36, "100 to 150": 10, "150 to 200": 6, "200 to 250": 2, "250 to 300": 2, "300 to 350": 1, "350 to 400": 2, "400 to 450": 2, "over 450": 5}, "percent_of_heat_by_branch": {"1": 18, "2": 27, "3": 18, "4": 6, "5": 6, "6": 1, "7 to 72": 25}, "modes_that_carry_the_most_heat": [{"branch": 3, "at": "q = (0, 0, 1/5)", "equivalent_wavevectors": 2, "frequency_cm-1": 43, "speed_km_per_s": 6.5, "lifetime_ps": 24, "percent_of_heat": 3.7}, {"branch": 3, "at": "q = (1/9, 0, 0)", "equivalent_wavevectors": 2, "frequency_cm-1": 47, "speed_km_per_s": 6.2, "lifetime_ps": 15, "percent_of_heat": 2.5}, {"branch": 2, "at": "q = (0, 1/7, 0)", "equivalent_wavevectors": 2, "frequency_cm-1": 28, "speed_km_per_s": 3.5, "lifetime_ps": 33, "percent_of_heat": 2.3}, {"branch": 1, "at": "q = (1/9, −1/7, 0)", "equivalent_wavevectors": 2, "frequency_cm-1": 36, "speed_km_per_s": 3.8, "lifetime_ps": 29, "percent_of_heat": 2.0}, {"branch": 2, "at": "q = (1/9, 0, 0)", "equivalent_wavevectors": 2, "frequency_cm-1": 26, "speed_km_per_s": 3.9, "lifetime_ps": 27, "percent_of_heat": 1.8}, {"branch": 2, "at": "q = (0, 0, 1/5)", "equivalent_wavevectors": 2, "frequency_cm-1": 23, "speed_km_per_s": 3.6, "lifetime_ps": 32, "percent_of_heat": 1.6}, {"branch": 1, "at": "q = (0, 0, 1/5)", "equivalent_wavevectors": 2, "frequency_cm-1": 19, "speed_km_per_s": 3.0, "lifetime_ps": 44, "percent_of_heat": 1.5}, {"branch": 3, "at": "q = (0, 1/7, 0)", "equivalent_wavevectors": 2, "frequency_cm-1": 52, "speed_km_per_s": 5.8, "lifetime_ps": 7.8, "percent_of_heat": 1.4}], "heat_capacity_weighted_anharmonic_linewidth_percent_of_frequency": 2.3, "cubic_forces_at_classical_thermal_displacements_percent_of_harmonic": 12, "four_phonon_percent_of_heat_carrying_phonons_scattering": 9, "tunnelling_percent_of_conductivity": 14}, "ground_state": {"method": "r²SCAN", "program": "dft", "energy_above_hull_meV_per_atom": 27, "magnetic_order": "none"}, "notes_on_the_results": {"notes": ["The direction of the lowest principal value lies 35° from the normal to a and c.", "The conductivity would be 9% higher without four-phonon scattering, and 1% lower in the relaxation-time approximation.", "Our own correction for the longest sound waves, which phono3py's mesh samples poorly, gives 12% of the conductivity.", "A separate calculation of its harmonic spectrum, by frozen waves, found no imaginary mode at its own wavevectors."]}, "run_times": {"this_property": ["Drawing of randomly displaced supercells: 4 s on 4 vCPUs (Intel Xeon).", "r²SCAN single point, 130 runs: from 10 s (72 atoms, 6 k-points) to 50 s (120 atoms, 6 k-points) on 16 vCPUs, summing to 56 min.", "r²SCAN single point, 16 runs (72 atoms, 4 k-points): 26 to 35 s each on 4 vCPUs (AMD EPYC), summing to 8.3 min.", "r²SCAN DFPT permittivity and Born charges with their ground state (24 atoms, 40 k-points, further k-points of its own for the field's response): 98 s on 4 vCPUs (Intel Xeon 6975P-C).", "phono3py and FourPhonon, phonon Boltzmann transport with three-phonon scattering and randomly sampled four-phonon processes, after a fit of force constants to given forces (24 atoms, 315 three-phonon q-points): 18 min on 16 vCPUs (AMD EPYC).", "Together these used 20 vCPU-hours."]}}